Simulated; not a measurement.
{"formula": "RbGd2AgS4", "space_group": "Cmcm", "property": "relaxed structure and formation energy", "method": {"name": "r²SCAN+rVV10", "program": "dft"}, "notes": ["A learned potential took the relaxation's first steps, and DFT finished it. No distortion of lower symmetry was looked for, except any that an order of spins or orbitals brings, so the crystal may be unstable against one.", "The hull is built from a list of measured and predicted phases of these elements, in the same method. Most of those were relaxed by a learned potential and then loosely by DFT, which in a few left the potential's cell as it was.", "In our tests the cohesive energies of 22 transition metals missed by 0.4 eV per atom on average, and a compound carries its elements' errors in proportion.", "A label such as S1 counts that element's sites, in the structure's order.", "Our list of phases has no other structure of this formula, so none was compared.", "The gap in r²SCAN+rVV10 is typically 20 to 30% too narrow, by our tests.", "r²SCAN+rVV10 can choose the wrong magnetic order, or give one to a crystal that really has none."], "structure": {"cell": {"a": 4.083, "b": 13.677, "c": 14.185}, "sites": [["Rb", "4c", 0, 0.1149, 0.25], ["Ag", "4c", 0, 0.8352, 0.25], ["Gd", "8f", 0, 0.368, 0.0642], ["S", "4a", 0, 0, 0], ["S", "4c", 0, 0.4387, 0.25], ["S", "8f", 0, 0.2627, 0.6018]], "relaxed_in": "r²SCAN+rVV10", "before_relaxation": {"source": "a calculated one, made by putting other elements into a structure from the Materials Project or the Crystallography Open Database and relaxing it with the learned potential PET-OMat", "space_group": "Cmcm", "cell": {"a": 4.106, "b": 13.932, "c": 14.273}, "sites": [["Rb", "4c", 0, 0.113, 0.25], ["Ag", "4c", 0, 0.8341, 0.25], ["Gd", "8f", 0, 0.3684, 0.0632], ["S", "4a", 0, 0, 0], ["S", "4c", 0, 0.4358, 0.25], ["S", "8f", 0, 0.2595, 0.6001]]}}, "values": {"formation_energy_eV_per_atom": -1.835, "energy_above_hull_meV_per_atom": 13, "cohesive_energy_eV_per_atom": 4.95, "band_gap_eV": 1.66, "gap_is_direct": false, "least_direct_gap_eV": 1.74, "density_g_per_cm3": 5.33, "volume_Å3_per_atom": 24.75, "magnetic_order": "antiferromagnetic", "kind_of_order_is_decided_in_this_method": true, "net_moment_μB_per_formula_unit": 0.0, "dimensions_of_bonding": 3, "is_polar": false, "nearest_neighbours_Å": {"Ag–S": 2.48, "Gd–S": 2.76, "Rb–S": 3.16}, "neighbours": {"Rb": "8 S (2 at 3.16, 4 at 3.37 and 2 at 3.88 Å) and 3 Ag (2 at 3.64 and 1 at 3.83 Å) [1 more S at 4.43 Å]", "Ag": "4 S (2 at 2.48 and 2 at 2.49 Å) and 4 Gd at 3.36 Å [AgS₄ tetrahedron, angles 108 to 115°]", "Gd": "6 S (3 at 2.76, 1 at 2.81 and 2 at 2.87 Å) and 2 Ag at 3.36 Å [GdS₆ octahedron, angles 80 to 95°]", "S1": "4 Gd at 2.87 Å and 2 Rb at 3.88 Å", "S2": "2 Ag at 2.48 Å (111° apart), 2 Gd at 2.81 Å and 2 Rb at 3.16 Å", "S3": "1 Ag at 2.49 Å, 3 Gd at 2.76 Å and 2 Rb at 3.37 Å"}, "lowest_mixture_of_other_formulas": [{"formula": "RbGd2Ag3S5", "space_group": "Cmcm", "share_of_atoms": 0.458, "formation_energy_eV_per_atom": -1.391, "structure_is_by_analogy": true}, {"formula": "RbGdS2", "space_group": "R-3m", "share_of_atoms": 0.333, "formation_energy_eV_per_atom": -2.139, "structure_is_from": "the Materials Project"}, {"formula": "Gd2S3", "space_group": "Pnma", "share_of_atoms": 0.208, "formation_energy_eV_per_atom": -2.392, "structure_is_from": "the Materials Project"}], "energy_above_that_mixture_meV_per_atom": 13}, "notes_on_the_results": {"notes": ["Through its 4 S, Ag shares edges with 4 Gd, and corners with 2 Ag (Ag–S–Ag 111°) and 2 Gd. Through its 6 S, Gd shares edges with 2 Ag and 5 Gd, and corners with 1 Ag and 3 Gd (Gd–S–Gd 140 to 180°). That count leaves out Rb.", "The formation energy is relative to bcc Rb, fcc Ag, ferromagnetic hcp Gd and orthorhombic S₈.", "The band gap is indirect, from Γ to the zone-boundary point k = (0, 1, 0). The least direct gap lies at the zone-boundary point k = (0, 1, 0). Here k is in the reciprocal axes of the conventional cell."], "on_the_method": {"known_error": "On compounds with a large volume per atom in our tests, it missed measured formation enthalpies by 0.06 eV per atom and volumes by 1.7% on average. Its competing phases and elements may have used any of our builds. Put on one zero, their energies agreed within 0.13 meV per atom in nine of ten, but about one magnetic run in fifty ended in another state."}}, "run_times": {"relaxation_and_ground_state": ["r²SCAN+rVV10 single point, 6 runs (16 atoms, 24 k-points, spin-polarised): from 21 s (light settings) to 39 s on 4 vCPUs (Intel Xeon), summing to 3.1 min.", "r²SCAN+rVV10 single point, 11 runs (spin-polarised): from 13 s (32 atoms, 12 k-points, light settings) to 43 s (16 atoms, 96 k-points) on 16 vCPUs (Intel Xeon), summing to 4.1 min.", "r²SCAN+rVV10 relaxation (16 atoms, 24 k-points, spin-polarised, 5 steps): 22 s on 16 vCPUs (Intel Xeon).", "r²SCAN+rVV10 single point with band energies, 2 runs (16 atoms, 96 k-points, spin-polarised): 24 s (bands at 10 k-points) and 51 s (bands at 60 k-points) on 16 vCPUs (Intel Xeon).", "Together these used 1.7 vCPU-hours."]}}